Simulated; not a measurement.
{"formula": "Ag2Co2NpS6", "space_group": "C2/m", "property": "band gap", "method": {"name": "HSE06, without phonons or spin–orbit coupling", "program": "dft", "known_error": "We have no test on such magnets, and in our tests on four magnetic dioxides of actinides HSE06 missed the measured gap by 0.3 eV on average."}, "notes": ["The least direct gap is taken within one spin.", "If this gap lies between the filled and the empty d levels of Co, HSE06 may overstate it, since in pyrite it sets such levels over 1 eV farther apart than GW does (Zhang and Jiang, 2021, Front. Chem. 9, 747972).", "HSE06's band edges were sought on its k-mesh, at points where the ground state's bands lie at or near their edges, and where its own levels pointed to a narrower gap. So a place that symmetry doesn't fix is usually taken from those bands, and is only rough.", "Spin–orbit coupling, which is left out, splits a partly filled f shell, and may change this gap markedly.", "Coordinates of k are in the reciprocal axes of the conventional cell.", "The remaining notes are on the crystal's structure and ground state.", "A partly filled 5f shell has several states in r²SCAN, and a calculation can end in one that is up to 0.1 eV per atom above the lowest, with another gap and another ranking of the magnetic orders.", "The ground state's moments on neptunium are the spins alone, without the orbital moments that spin–orbit coupling brings. The real moments on neptunium, and their order, may be quite different, or they may vanish.", "r²SCAN puts the filled 5f levels of neptunium too high and the empty ones too low, so the real gap may be much wider than r²SCAN's.", "r²SCAN can choose the wrong magnetic order, or give one to a crystal that really has none."], "caution": "Some of these results are doubtful; see the notes after them.", "structure": {"cell": {"a": 5.953, "b": 10.414, "c": 6.67, "beta": 105.06}, "sites": [["Ag", "4g", 0, 0.1419, 0], ["Co", "4h", 0, 0.333, 0.5], ["Np", "2c", 0, 0, 0.5], ["S", "4i", 0.322, 0, 0.2889], ["S", "8j", 0.2499, 0.1926, 0.7103]], "relaxed_in": "r²SCAN", "starting_structure": "a calculated one from the Alexandria database"}, "values": {"band_gap_eV": 1.09, "gap_type": "between opposite spins", "valence_top_at": "zone-boundary point k = (0, 0, 0.5)", "conduction_bottom_at": "near k = (0.67, 0, −0.33)", "least_direct_gap_eV": 1.57, "least_direct_gap_at": "near k = (0.67, 0, −0.33)", "band_gap_with_spin_orbit_eV": null}, "ground_state": {"method": "r²SCAN", "program": "dft", "energy_above_hull_meV_per_atom": 89, "band_gap_eV": 0.36, "band_gap_with_spin_orbit_eV": 0.3, "magnetic_order": "ferromagnetic", "kind_of_order_is_decided_in_this_method": false}, "notes_on_the_results": {"notes": ["The valence top is in the minority spin, and the conduction bottom in the other.", "HSE06's state is the lower of two that were found with the d or f orbitals filled differently, by 9 meV per atom.", "HSE06 with spin–orbit coupling isn't set up here for magnets. The change that the coupling makes in r²SCAN would leave a gap of 1.03 eV, but what it does to this partly filled shell there needn't hold in HSE06.", "The remaining notes are on the crystal's structure and ground state.", "The magnetic order is undecided, since the lowest states are too close to rank with confidence.", "The gap depends on the order: in r²SCAN and on the same k-points, another state, with opposed spins and no net moment, has a gap that is 0.13 eV wider."]}, "run_times": {"this_property": ["HSE06 single point with band energies, 2 runs (11 atoms, 36 k-points, bands at 6 k-points, spin-polarised): 3.3 to 6.6 min each on 16 vCPUs (Intel Xeon).", "PBEsol+U single point, 2 runs (11 atoms, 18 k-points, spin-polarised): 18 to 22 s each on 4 vCPUs (Intel Xeon).", "PBEsol+U search for the lowest filling of the orbitals (11 atoms, 18 k-points, spin-polarised, light settings): 2.1 min on 4 vCPUs (Intel Xeon).", "Together these used 2.8 vCPU-hours."]}}